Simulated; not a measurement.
{"formula": "SiP2O7", "space_group": "Pa-3", "property": "relaxed structure and ground state", "method": {"name": "PBEsol", "program": "dft", "in_general": "The crystal is relaxed with density functional theory in a plane-wave PAW code, using PBEsol, a GGA functional, with spin. DFT starts from a learned potential's guess (PET-MAD or PET-OMat) where that lies near the starting structure, and from the starting structure too where the guess goes far. A few collinear magnetic orders are tried wherever a moment survives, and the relaxation keeps the starting symmetry unless such an order lowers it. All this is at 0 K, for perfectly ordered crystals, without zero-point energy, spin–orbit coupling, a Hubbard U or long-range dispersion forces.", "caveats": ["This is the small average cell, with straight P–O–P links. The real cubic crystal has a cell 27 times as large, in which most are bent."]}, "values": {"volume_Å3_per_atom": 11.37, "density_g_per_cm3": 2.95, "formation_energy_eV_per_atom": -2.364, "band_gap_eV": 5.68, "least_direct_gap_eV": 5.68, "magnetic_order": "none"}, "structure": {"cell": {"a": 7.69}, "sites": [["Si", "4a", 0, 0, 0], ["P", "8c", 0.3805, 0.3805, 0.3805], ["O", "4b", 0.5, 0.5, 0.5], ["O", "24d", 0.061, 0.694, 0.3969]], "relaxed_in": "PBEsol", "starting_structure": "a calculated one from the Materials Project", "before_relaxation": {"space_group": "Pa-3", "cell": {"a": 7.734}, "sites": [["Si", "4a", 0, 0, 0], ["P", "8c", 0.381, 0.381, 0.381], ["O", "4b", 0.5, 0.5, 0.5], ["O", "24d", 0.0609, 0.6952, 0.3988]]}}, "notes_on_the_results": {"notes": ["Relaxed SiP₂O₇: space group Pa-3, 40 atoms in the primitive cell, 11.37 Å³ per atom, 2.95 g/cm³", "Neighbours: Si has 6 O at 1.75 Å [SiO₆ octahedron]. P has 4 O (3 at 1.51 and 1 at 1.59 Å). O1 has 2 P at 1.59 Å (180° apart). O2 has 1 P at 1.51 Å and 1 Si at 1.75 Å (P–O–Si 158°).", "Formation energy: −2.364 eV per atom, from Si (space group Fd-3m), black P (space group Cmce; measured enthalpies start from red P or else from white P, which lies higher) and O₂ molecules.", "Magnetism: no moments survive from a start with parallel spins.", "Band gap (PBEsol): 5.68 eV, direct, at Γ."]}, "run_times": {"this_calculation": ["The learned potential PET-MAD, first guess at the structure, which DFT may not use (40 atoms): 16 s on 4 vCPUs (AMD EPYC).", "PBEsol single point, 2 runs (40 atoms): 12 s (5×5×5 k-mesh) and 13 s (3×3×3 k-mesh, spin-polarised) on 4 vCPUs (AMD EPYC).", "PBEsol relaxation (40 atoms, 3×3×3 k-mesh, 5 steps): 11 s on 4 vCPUs (AMD EPYC).", "PBEsol single point with band energies, 2 runs (40 atoms, 3×3×3 k-mesh): 6 s (bands at 2 k-points) and 14 s (bands at 15 k-points) on 4 vCPUs (AMD EPYC).", "Together these used 4.8 vCPU-minutes."]}}